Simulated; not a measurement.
{"formula": "LaAgCd", "space_group": "P-6m2", "property": "plasma frequency and Fermi velocity", "method": {"name": "r²SCAN", "program": "The DFT code and BoltzTraP2 26.3.1", "known_error": "In our tests on 28 metals, its plasma frequencies missed the measured ones by 13% in the median and were mostly too high, most of all in the magnets Fe and FeSn, at 1.7 and 2.6 times the measured."}, "notes": ["BoltzTraP2 interpolated the bands from 560 irreducible k-points. The sums over the Fermi surface are at 300 K, without spin–orbit coupling. The plasma frequency is Drude's, unscreened. All electrons are taken to have one mean free path λ, which isn't calculated. Correlations that make electrons heavier are left out."], "values": {"plasma_frequency_eV": 3.99, "rms_fermi_velocity_1e5_m_per_s": 5.33, "resistivity_times_mean_free_path_1e-16_ohm_m2": 18.7, "lowest_plasma_frequency_eV": 3.51, "highest_plasma_frequency_eV": 4.21, "resistivity_times_mean_free_path_along_best_axis_1e-16_ohm_m2": 18.2, "resistivity_times_mean_free_path_along_worst_axis_1e-16_ohm_m2": 19.8}, "structure": {"cell": {"a": 4.966, "c": 3.584}, "sites": [["La", "1a", 0, 0, 0], ["Ag", "1d", "1/3", "2/3", 0.5], ["Cd", "1f", "2/3", "1/3", 0.5]], "relaxed_in": "r²SCAN", "starting_structure": "a calculated one from the Alexandria database"}, "ground_state": {"method": "r²SCAN", "program": "dft", "energy_above_hull_meV_per_atom": 0, "magnetic_order": "none"}, "notes_on_the_results": {"notes": ["The plasma frequency is 4.21 eV in the ab plane and 3.51 along c, with a root mean square of 3.99. On their own k-mesh, these sums have 0.55 states per eV and atom at the Fermi level.", "The resistivity times λ is 18.2 × 10⁻¹⁶ Ω m² in the ab plane and 19.8 along c, with a harmonic mean of 18.7."]}, "run_times": {"this_property": ["r²SCAN single point with band energies, 5 runs (3 atoms, 704 k-points): from 13 s (bands at 98 k-points) to 23 s (bands at 320 k-points) on 4 vCPUs (Intel Xeon), summing to 94 s.", "BoltzTraP2, band interpolation and Boltzmann transport, 3 runs (3 atoms, 4 bands): from 8 s (98 irreducible k-points) to 12 s (210 irreducible k-points) on 4 vCPUs (AMD EPYC), summing to 29 s.", "Together these used 8.2 vCPU-minutes."]}}